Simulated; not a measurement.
{"material": "amorphous Ge₀.₅Hf₀.₅O₁.₄₅N₀.₃₆ on GaN", "family": "amorphous insulators on GaN and silicon carbide", "design": {"channel": "GaN", "host": "Hf", "guest": "Ge", "share": 0.5, "nitrogen": 0.2}, "what": "one periodic stack of amorphous Ge₀.₅Hf₀.₅O₁.₄₅N₀.₃₆ and GaN(0001), with two interfaces", "formula": "Ga120Hf20Ge20H18N136O65", "method": "Quenched from the melt with the learned potential PET-MAD, and partly relaxed in r²SCAN with the channel's inner planes held. The barriers use this stack's line-up, HSE06 edges for the channel, and dielectric-dependent PBE0 edges for the vibrating glass. The channel is two mirrored halves, whose backs are capped with hydrogen and face each other across a gap.", "check_against_measurements": {"summary": "Barriers for holes were compared with 18 photoemission values from three groups, mostly of simple oxides on GaN. A change of insulator within one group's values was 0.63 eV off, against 1.03 eV for predicting no change, but among the metal oxides alone it was hardly better than predicting no change. Barriers for electrons failed the same check (1.6 eV off, no better than no change), and oxynitrides, the interface's own dipole and the other properties are unchecked.", "properties": {"barrier for holes": {"bar": "missed, with an error in a change of 0.63 eV, where 0.5 was allowed and predicting no change gives 1.03", "least_change_taken_as_resolved": "0.65 eV"}}, "failed": {"barrier for electrons": "an error in a change of 1.63 eV, against a bar of 0.50 and 1.60 for predicting no change"}}, "known_limit": "Against 12 measured cases on GaN and SiC, ten of this method's conduction edges were within about 0.8 eV, as often high as low. MgO's was about 3 eV too low, and that of an oxide of Al and Ti 1.5 eV too high. So a change in the barrier for electrons between insulators was no better than predicting none.", "caveats": ["By our own rule, a cell is partly crystallised if its cations' strongest Bragg peak is over half a perfect crystal's. Glassy ones have 0.15 to 0.4 of it, and some lie between.", "The hybrid's gaps of these glasses can miss those of real films by about 2 eV either way. Silica's is 9.9 eV against a measured 8.9 (Afanas'ev and Stesmans, 2000), and MgO's barriers on GaN are 2.3 eV for holes and 0.1 for electrons, against a measured 1.2 and 2.8 (Supardan and colleagues, 2019)."], "against_photoemission": "This very pair wasn't compared. In the check's HfO₂ on GaN, the barrier for holes is 0.31 eV above the median of 2 series of measurements (whose values span 1.3 eV). Nitrogen moves the valence edge, and this design may miss by another amount.", "quench_ps": 13.8, "partly_crystallised": false, "strongest_bragg_peak_of_the_cations": 0.308, "barriers_ev": {"electrons": 1.83, "holes": 0.053}, "r2scan_gap_at_one_k_point_ev": 1.787, "largest_force_left_ev_angstrom": 0.087, "structure_from_learned_potential": {"lattice_angstrom": [[9.567, 5.524, 0.0], [-9.567, 5.524, 0.0], [0.0, 0.0, 46.408]], "sites_fractional": [["Ga", 0.9986, 0.5021, 0.6051], ["Ga", 0.1785, 0.8358, 0.6046], ["Ga", 0.0083, 0.01, 0.6026], ["Ga", 0.1662, 0.3373, 0.6065], ["Ga", 0.3475, 0.6697, 0.6071], ["Ga", 0.3347, 0.1697, 0.6046], ["Ga", 0.5112, 0.5076, 0.6025], ["Ga", 0.6755, 0.8387, 0.6029], ["Ga", 0.5067, 0.0055, 0.6029], ["Ga", 0.6661, 0.3392, 0.603], ["Ga", 0.8437, 0.6768, 0.6088], ["Ga", 0.8355, 0.1725, 0.6008], ["N", 0.174, 0.6655, 0.5925], ["N", 0.3375, 0.0032, 0.5906], ["N", 0.1718, 0.1765, 0.5901], ["N", 0.3378, 0.5014, 0.5923], ["N", 0.5068, 0.8373, 0.5902], ["N", 0.5001, 0.3364, 0.5899], ["N", 0.6795, 0.6731, 0.5901], ["N", 0.839, 0.0065, 0.5898], ["N", 0.6681, 0.1732, 0.589], ["N", 0.8351, 0.5081, 0.5919], ["N", 0.01, 0.8391, 0.5922], ["N", 0.0039, 0.3404, 0.5902], ["Ga", 0.168, 0.6661, 0.5494], ["Ga", 0.3334, 0.0004, 0.5485], ["Ga", 0.1677, 0.1687, 0.5485], ["Ga", 0.3333, 0.5, 0.5493], ["Ga", 0.5003, 0.8332, 0.5484], ["Ga", 0.4995, 0.3333, 0.5482], ["Ga", 0.6693, 0.6675, 0.5485], ["Ga", 0.8338, 0.0004, 0.5478], ["Ga", 0.6662, 0.1673, 0.5476], ["Ga", 0.8336, 0.5018, 0.5492], ["Ga", 0.0007, 0.833, 0.5493], ["Ga", 0.0016, 0.3351, 0.5483], ["N", 0.0, 0.5, 0.5348], ["N", 0.1667, 0.8333, 0.5348], ["N", 0.0, 0.0, 0.5348], ["N", 0.1667, 0.3333, 0.5348], ["N", 0.3333, 0.6667, 0.5348], ["N", 0.3333, 0.1667, 0.5348], ["N", 0.5, 0.5, 0.5348], ["N", 0.6667, 0.8333, 0.5348], ["N", 0.5, 0.0, 0.5348], ["N", 0.6667, 0.3333, 0.5348], ["N", 0.8333, 0.6667, 0.5348], ["N", 0.8333, 0.1667, 0.5348], ["Ga", 0.0, 0.5, 0.4927], ["Ga", 0.1667, 0.8333, 0.4927], ["Ga", 0.0, 0.0, 0.4927], ["Ga", 0.1667, 0.3333, 0.4927], ["Ga", 0.3333, 0.6667, 0.4927], ["Ga", 0.3333, 0.1667, 0.4927], ["Ga", 0.5, 0.5, 0.4927], ["Ga", 0.6667, 0.8333, 0.4927], ["Ga", 0.5, 0.0, 0.4927], ["Ga", 0.6667, 0.3333, 0.4927], ["Ga", 0.8333, 0.6667, 0.4927], ["Ga", 0.8333, 0.1667, 0.4927], ["N", 0.1667, 0.6667, 0.4789], ["N", 0.3333, 1.0, 0.4789], ["N", 0.1667, 0.1667, 0.4789], ["N", 0.3333, 0.5, 0.4789], ["N", 0.5, 0.8333, 0.4789], ["N", 0.5, 0.3333, 0.4789], ["N", 0.6667, 0.6667, 0.4789], ["N", 0.8333, 1.0, 0.4789], ["N", 0.6667, 0.1667, 0.4789], ["N", 0.8333, 0.5, 0.4789], ["N", 0.0, 0.8333, 0.4789], ["N", 1.0, 0.3333, 0.4789], ["Ga", 0.1667, 0.6667, 0.4367], ["Ga", 0.3333, 1.0, 0.4367], ["Ga", 0.1667, 0.1667, 0.4367], ["Ga", 0.3333, 0.5, 0.4367], ["Ga", 0.5, 0.8333, 0.4367], ["Ga", 0.5, 0.3333, 0.4367], ["Ga", 0.6667, 0.6667, 0.4367], ["Ga", 0.8333, 1.0, 0.4367], ["Ga", 0.6667, 0.1667, 0.4367], ["Ga", 0.8333, 0.5, 0.4367], ["Ga", 0.0, 0.8333, 0.4367], ["Ga", 1.0, 0.3333, 0.4367], ["N", 0.0, 0.5, 0.4229], ["N", 0.1667, 0.8333, 0.4229], ["N", 0.0, 0.0, 0.4229], ["N", 0.1667, 0.3333, 0.4229], ["N", 0.3333, 0.6667, 0.4229], ["N", 0.3333, 0.1667, 0.4229], ["N", 0.5, 0.5, 0.4229], ["N", 0.6667, 0.8333, 0.4229], ["N", 0.5, 0.0, 0.4229], ["N", 0.6667, 0.3333, 0.4229], ["N", 0.8333, 0.6667, 0.4229], ["N", 0.8333, 0.1667, 0.4229], ["Ga", 0.0, 0.5, 0.3807], ["Ga", 0.1667, 0.8333, 0.3807], ["Ga", 0.0, 0.0, 0.3807], ["Ga", 0.1667, 0.3333, 0.3807], ["Ga", 0.3333, 0.6667, 0.3807], ["Ga", 0.3333, 0.1667, 0.3807], ["Ga", 0.5, 0.5, 0.3807], ["Ga", 0.6667, 0.8333, 0.3807], ["Ga", 0.5, 0.0, 0.3807], ["Ga", 0.6667, 0.3333, 0.3807], ["Ga", 0.8333, 0.6667, 0.3807], ["Ga", 0.8333, 0.1667, 0.3807], ["N", 0.1667, 0.6667, 0.3669], ["N", 0.3333, 1.0, 0.3669], ["N", 0.1667, 0.1667, 0.3669], ["N", 0.3333, 0.5, 0.3669], ["N", 0.5, 0.8333, 0.3669], ["N", 0.5, 0.3333, 0.3669], ["N", 0.6667, 0.6667, 0.3669], ["N", 0.8333, 1.0, 0.3669], ["N", 0.6667, 0.1667, 0.3669], ["N", 0.8333, 0.5, 0.3669], ["N", 0.0, 0.8333, 0.3669], ["N", 1.0, 0.3333, 0.3669], ["H", 0.3333, 1.0, 0.345], ["H", 0.1667, 0.1667, 0.345], ["H", 0.3333, 0.5, 0.345], ["H", 0.5, 0.8333, 0.345], ["H", 0.6667, 0.6667, 0.345], ["H", 0.6667, 0.1667, 0.345], ["H", 0.8333, 0.5, 0.345], ["H", 0.0, 0.8333, 0.345], ["H", 1.0, 0.3333, 0.345], ["Ga", 0.0017, 0.4954, 0.0005], ["Ga", 0.162, 0.8241, 0.9988], ["Ga", 0.0002, 0.9972, 1.0], ["Ga", 0.1619, 0.3303, 0.0011], ["Ga", 0.3379, 0.6707, 0.9992], ["Ga", 0.3266, 0.1645, 0.0021], ["Ga", 0.5015, 0.4977, 0.0022], ["Ga", 0.6672, 0.8291, 0.9975], ["Ga", 0.4996, 0.9974, 0.0066], ["Ga", 0.6622, 0.3243, 0.9995], ["Ga", 0.8347, 0.6655, 0.9993], ["Ga", 0.8346, 0.1658, 0.9995], ["N", 0.1686, 0.6649, 0.0145], ["N", 0.3291, 0.9944, 0.0126], ["N", 0.1612, 0.1625, 0.0157], ["N", 0.3341, 0.5004, 0.0128], ["N", 0.5056, 0.8336, 0.0143], ["N", 0.4994, 0.3294, 0.0148], ["N", 0.6688, 0.6656, 0.0139], ["N", 0.8318, 0.9956, 0.0122], ["N", 0.6655, 0.1638, 0.015], ["N", 0.8301, 0.4951, 0.0117], ["N", 0.0003, 0.8304, 0.0134], ["N", 0.9963, 0.3295, 0.0153], ["Ga", 0.167, 0.6666, 0.0559], ["Ga", 0.3311, 0.9988, 0.0564], ["Ga", 0.1653, 0.1661, 0.0567], ["Ga", 0.333, 0.5, 0.0557], ["Ga", 0.5011, 0.8316, 0.0566], ["Ga", 0.5005, 0.333, 0.0564], ["Ga", 0.6677, 0.6673, 0.0559], ["Ga", 0.833, 0.9994, 0.055], ["Ga", 0.6683, 0.168, 0.0569], ["Ga", 0.8331, 0.4997, 0.0551], ["Ga", 0.0001, 0.8332, 0.0557], ["Ga", 0.9995, 0.3329, 0.0564], ["N", 0.0, 0.5, 0.0698], ["N", 0.1667, 0.8333, 0.0698], ["N", 0.0, 0.0, 0.0698], ["N", 0.1667, 0.3333, 0.0698], ["N", 0.3333, 0.6667, 0.0698], ["N", 0.3333, 0.1667, 0.0698], ["N", 0.5, 0.5, 0.0698], ["N", 0.6667, 0.8333, 0.0698], ["N", 0.5, 0.0, 0.0698], ["N", 0.6667, 0.3333, 0.0698], ["N", 0.8333, 0.6667, 0.0698], ["N", 0.8333, 0.1667, 0.0698], ["Ga", 0.0, 0.5, 0.1119], ["Ga", 0.1667, 0.8333, 0.1119], ["Ga", 0.0, 0.0, 0.1119], ["Ga", 0.1667, 0.3333, 0.1119], ["Ga", 0.3333, 0.6667, 0.1119], ["Ga", 0.3333, 0.1667, 0.1119], ["Ga", 0.5, 0.5, 0.1119], ["Ga", 0.6667, 0.8333, 0.1119], ["Ga", 0.5, 0.0, 0.1119], ["Ga", 0.6667, 0.3333, 0.1119], ["Ga", 0.8333, 0.6667, 0.1119], ["Ga", 0.8333, 0.1667, 0.1119], ["N", 0.1667, 0.6667, 0.1257], ["N", 0.3333, 1.0, 0.1257], ["N", 0.1667, 0.1667, 0.1257], ["N", 0.3333, 0.5, 0.1257], ["N", 0.5, 0.8333, 0.1257], ["N", 0.5, 0.3333, 0.1257], ["N", 0.6667, 0.6667, 0.1257], ["N", 0.8333, 1.0, 0.1257], ["N", 0.6667, 0.1667, 0.1257], ["N", 0.8333, 0.5, 0.1257], ["N", 0.0, 0.8333, 0.1257], ["N", 1.0, 0.3333, 0.1257], ["Ga", 0.1667, 0.6667, 0.1679], ["Ga", 0.3333, 1.0, 0.1679], ["Ga", 0.1667, 0.1667, 0.1679], ["Ga", 0.3333, 0.5, 0.1679], ["Ga", 0.5, 0.8333, 0.1679], ["Ga", 0.5, 0.3333, 0.1679], ["Ga", 0.6667, 0.6667, 0.1679], ["Ga", 0.8333, 1.0, 0.1679], ["Ga", 0.6667, 0.1667, 0.1679], ["Ga", 0.8333, 0.5, 0.1679], ["Ga", 0.0, 0.8333, 0.1679], ["Ga", 1.0, 0.3333, 0.1679], ["N", 0.0, 0.5, 0.1817], ["N", 0.1667, 0.8333, 0.1817], ["N", 0.0, 0.0, 0.1817], ["N", 0.1667, 0.3333, 0.1817], ["N", 0.3333, 0.6667, 0.1817], ["N", 0.3333, 0.1667, 0.1817], ["N", 0.5, 0.5, 0.1817], ["N", 0.6667, 0.8333, 0.1817], ["N", 0.5, 0.0, 0.1817], ["N", 0.6667, 0.3333, 0.1817], ["N", 0.8333, 0.6667, 0.1817], ["N", 0.8333, 0.1667, 0.1817], ["Ga", 0.0, 0.5, 0.2239], ["Ga", 0.1667, 0.8333, 0.2239], ["Ga", 0.0, 0.0, 0.2239], ["Ga", 0.1667, 0.3333, 0.2239], ["Ga", 0.3333, 0.6667, 0.2239], ["Ga", 0.3333, 0.1667, 0.2239], ["Ga", 0.5, 0.5, 0.2239], ["Ga", 0.6667, 0.8333, 0.2239], ["Ga", 0.5, 0.0, 0.2239], ["Ga", 0.6667, 0.3333, 0.2239], ["Ga", 0.8333, 0.6667, 0.2239], ["Ga", 0.8333, 0.1667, 0.2239], ["N", 0.1667, 0.6667, 0.2377], ["N", 0.3333, 1.0, 0.2377], ["N", 0.1667, 0.1667, 0.2377], ["N", 0.3333, 0.5, 0.2377], ["N", 0.5, 0.8333, 0.2377], ["N", 0.5, 0.3333, 0.2377], ["N", 0.6667, 0.6667, 0.2377], ["N", 0.8333, 1.0, 0.2377], ["N", 0.6667, 0.1667, 0.2377], ["N", 0.8333, 0.5, 0.2377], ["N", 0.0, 0.8333, 0.2377], ["N", 1.0, 0.3333, 0.2377], ["H", 0.3333, 1.0, 0.2596], ["H", 0.1667, 0.1667, 0.2596], ["H", 0.3333, 0.5, 0.2596], ["H", 0.5, 0.8333, 0.2596], ["H", 0.6667, 0.6667, 0.2596], ["H", 0.6667, 0.1667, 0.2596], ["H", 0.8333, 0.5, 0.2596], ["H", 0.0, 0.8333, 0.2596], ["H", 1.0, 0.3333, 0.2596], ["O", 0.1431, 0.1978, 0.9108], ["O", 0.9639, 0.4982, 0.6454], ["Hf", 0.3745, 0.0543, 0.7832], ["O", 0.651, 0.7601, 0.8592], ["N", 0.915, 0.0468, 0.8559], ["Hf", 0.66, 0.2597, 0.7253], ["Ge", 0.4757, 0.6577, 0.8704], ["O", 0.0149, 0.3328, 0.7999], ["O", 0.1262, 0.3436, 0.6457], ["O", 0.7078, 0.0129, 0.7962], ["Hf", 0.7172, 0.1896, 0.9272], ["N", 0.8357, 0.9307, 0.7389], ["O", 0.9929, 0.6921, 0.8993], ["O", 0.5414, 0.4899, 0.9618], ["Hf", 0.976, 0.3397, 0.6684], ["Hf", 0.0153, 0.8412, 0.9281], ["Ge", 0.673, 0.0395, 0.7615], ["Ge", 0.3853, 0.8199, 0.7314], ["O", 0.7768, 0.2108, 0.8393], ["O", 0.6281, 0.3132, 0.643], ["N", 0.4056, 0.6994, 0.6478], ["O", 0.1459, 0.2483, 0.8381], ["N", 0.5701, 0.8926, 0.7378], ["O", 0.201, 0.982, 0.9163], ["O", 0.0776, 0.122, 0.7432], ["O", 0.3612, 0.4155, 0.8027], ["Ge", 0.9692, 0.9565, 0.7637], ["N", 0.8445, 0.4946, 0.8622], ["Hf", 0.3861, 0.2859, 0.8313], ["O", 0.0269, 0.8382, 0.7672], ["O", 0.5719, 0.3865, 0.8526], ["N", 0.8254, 0.1896, 0.7454], ["Hf", 0.457, 0.3488, 0.6694], ["O", 0.456, 0.3069, 0.9113], ["Ge", 0.6578, 0.1788, 0.6555], ["O", 0.8933, 0.072, 0.6871], ["O", 0.5671, 0.1219, 0.7602], ["O", 0.6628, 0.5865, 0.9096], ["O", 0.8178, 0.203, 0.6396], ["O", 0.3657, 0.9144, 0.8754], ["O", 0.4252, 0.5134, 0.685], ["Ge", 0.2583, 0.2194, 0.7311], ["O", 0.871, 0.8695, 0.9063], ["Hf", 0.8822, 0.141, 0.8175], ["Ge", 0.5495, 0.6737, 0.6632], ["Ge", 0.1583, 0.1747, 0.9472], ["N", 0.6743, 0.7548, 0.6933], ["O", 0.028, 0.7105, 0.7118], ["N", 0.6325, 0.7845, 0.9573], ["O", 0.1252, 0.5444, 0.6852], ["Hf", 0.0483, 0.6824, 0.6711], ["O", 0.4669, 0.694, 0.9065], ["O", 0.2401, 0.1024, 0.8021], ["Hf", 0.9291, 0.4093, 0.7684], ["Hf", 0.0407, 0.225, 0.8801], ["O", 0.9013, 0.7171, 0.649], ["O", 0.0401, 0.312, 0.7095], ["O", 0.3572, 0.8567, 0.6955], ["Ge", 0.5011, 0.8054, 0.9368], ["O", 0.3592, 0.6878, 0.8477], ["O", 0.084, 0.4164, 0.8643], ["O", 0.8032, 0.429, 0.7386], ["O", 0.8008, 0.4078, 0.9192], ["Ge", 0.8296, 0.865, 0.8694], ["Hf", 0.6594, 0.4184, 0.8923], ["Ge", 0.9678, 0.683, 0.8603], ["Hf", 0.2213, 0.4645, 0.8286], ["O", 0.7075, 0.8231, 0.6415], ["N", 0.2754, 0.1193, 0.8589], ["N", 0.5212, 0.012, 0.6442], ["O", 0.6076, 0.271, 0.9602], ["O", 0.2177, 0.8128, 0.6456], ["N", 0.2521, 0.2459, 0.6929], ["O", 0.8017, 0.1735, 0.9622], ["Hf", 0.9739, 0.469, 0.8941], ["O", 0.0731, 0.9388, 0.6845], ["O", 0.2803, 0.5933, 0.7947], ["O", 0.8156, 0.4321, 0.7968], ["O", 0.9655, 0.0185, 0.798], ["O", 0.8352, 0.6956, 0.9588], ["O", 0.2861, 0.3892, 0.7411], ["Ge", 0.1028, 0.757, 0.7464], ["O", 0.365, 0.1764, 0.749], ["O", 0.0343, 0.5011, 0.9623], ["O", 0.0297, 0.0019, 0.9596], ["N", 0.346, 0.7241, 0.9602], ["Ge", 0.9219, 0.1265, 0.7234], ["N", 0.9473, 0.8243, 0.8484], ["Hf", 0.3676, 0.0812, 0.8912], ["O", 0.7497, 0.2363, 0.6884], ["Ge", 0.3921, 0.8488, 0.6595], ["O", 0.1213, 0.6964, 0.8446], ["O", 0.3322, 0.6354, 0.7317], ["O", 0.159, 0.596, 0.9113], ["Ge", 0.3041, 0.8156, 0.8445], ["O", 0.3529, 0.9148, 0.8135], ["Ge", 0.1707, 0.6496, 0.9466], ["Hf", 0.7095, 0.3371, 0.8301], ["O", 0.587, 0.6579, 0.7571], ["O", 0.0696, 0.5992, 0.7614], ["O", 0.5627, 0.9813, 0.9289], ["Ge", 0.6592, 0.7903, 0.7307], ["O", 0.0127, 0.0388, 0.6419], ["N", 0.2871, 0.8771, 0.7517], ["O", 0.898, 0.2521, 0.9025], ["O", 0.1216, 0.7791, 0.959], ["Ge", 0.4784, 0.3123, 0.9481], ["Hf", 0.3897, 0.5449, 0.7697], ["Ge", 0.1684, 0.1011, 0.6662], ["O", 0.554, 0.5308, 0.6422], ["Ge", 0.6723, 0.6576, 0.943], ["O", 0.5468, 0.3084, 0.7004], ["Hf", 0.8691, 0.8852, 0.672], ["Hf", 0.0947, 0.0298, 0.8341], ["N", 0.3238, 0.1764, 0.6446], ["Hf", 0.2454, 0.4719, 0.7032], ["O", 0.3826, 0.4821, 0.858], ["O", 0.129, 0.2995, 0.963], ["O", 0.5115, 0.2255, 0.81], ["O", 0.5911, 0.2004, 0.8931], ["N", 0.3164, 0.1893, 0.9626]]}, "structure_after_r2scan": {"lattice_angstrom": [[9.567, 5.524, 0.0], [-9.567, 5.524, 0.0], [0.0, 0.0, 46.408]], "sites_fractional": [["Ga", 0.9966, 0.5013, 0.6053], ["Ga", 0.1757, 0.8342, 0.6045], ["Ga", 0.0052, 0.0076, 0.603], ["Ga", 0.163, 0.335, 0.6068], ["Ga", 0.344, 0.6675, 0.607], ["Ga", 0.3317, 0.1676, 0.6048], ["Ga", 0.5084, 0.5051, 0.6026], ["Ga", 0.6729, 0.8365, 0.6032], ["Ga", 0.5044, 0.0032, 0.6033], ["Ga", 0.6635, 0.3368, 0.6033], ["Ga", 0.8409, 0.674, 0.6089], ["Ga", 0.8331, 0.171, 0.6011], ["N", 0.1716, 0.6642, 0.5922], ["N", 0.3358, 0.0017, 0.5906], ["N", 0.1685, 0.1743, 0.5901], ["N", 0.3351, 0.4994, 0.5922], ["N", 0.5046, 0.8356, 0.5903], ["N", 0.4979, 0.3343, 0.5899], ["N", 0.6768, 0.6711, 0.5902], ["N", 0.8363, 0.0049, 0.59], ["N", 0.6655, 0.171, 0.5891], ["N", 0.8323, 0.5055, 0.5918], ["N", 0.0076, 0.8373, 0.5922], ["N", 0.0012, 0.3389, 0.5903], ["Ga", 0.1677, 0.6659, 0.5495], ["Ga", 0.3334, 0.0003, 0.5487], ["Ga", 0.1673, 0.1686, 0.5487], ["Ga", 0.3328, 0.4997, 0.5495], ["Ga", 0.5003, 0.8333, 0.5486], ["Ga", 0.4993, 0.3331, 0.5483], ["Ga", 0.6692, 0.6673, 0.5486], ["Ga", 0.8335, 0.0003, 0.5481], ["Ga", 0.6658, 0.1671, 0.5478], ["Ga", 0.8333, 0.5016, 0.5493], ["Ga", 0.0005, 0.8329, 0.5494], ["Ga", 0.0013, 0.3349, 0.5486], ["N", 0.0, 0.5, 0.5348], ["N", 0.1667, 0.8333, 0.5348], ["N", 0.0, 0.0, 0.5348], ["N", 0.1667, 0.3333, 0.5348], ["N", 0.3333, 0.6667, 0.5348], ["N", 0.3333, 0.1667, 0.5348], ["N", 0.5, 0.5, 0.5348], ["N", 0.6667, 0.8333, 0.5348], ["N", 0.5, 0.0, 0.5348], ["N", 0.6667, 0.3333, 0.5348], ["N", 0.8333, 0.6667, 0.5348], ["N", 0.8333, 0.1667, 0.5348], ["Ga", 0.0, 0.5, 0.4927], ["Ga", 0.1667, 0.8333, 0.4927], ["Ga", 0.0, 0.0, 0.4927], ["Ga", 0.1667, 0.3333, 0.4927], ["Ga", 0.3333, 0.6667, 0.4927], ["Ga", 0.3333, 0.1667, 0.4927], ["Ga", 0.5, 0.5, 0.4927], ["Ga", 0.6667, 0.8333, 0.4927], ["Ga", 0.5, 0.0, 0.4927], ["Ga", 0.6667, 0.3333, 0.4927], ["Ga", 0.8333, 0.6667, 0.4927], ["Ga", 0.8333, 0.1667, 0.4927], ["N", 0.1667, 0.6667, 0.4789], ["N", 0.3333, 1.0, 0.4789], ["N", 0.1667, 0.1667, 0.4789], ["N", 0.3333, 0.5, 0.4789], ["N", 0.5, 0.8333, 0.4789], ["N", 0.5, 0.3333, 0.4789], ["N", 0.6667, 0.6667, 0.4789], ["N", 0.8333, 1.0, 0.4789], ["N", 0.6667, 0.1667, 0.4789], ["N", 0.8333, 0.5, 0.4789], ["N", 0.0, 0.8333, 0.4789], ["N", 1.0, 0.3333, 0.4789], ["Ga", 0.1667, 0.6667, 0.4367], ["Ga", 0.3333, 1.0, 0.4367], ["Ga", 0.1667, 0.1667, 0.4367], ["Ga", 0.3333, 0.5, 0.4367], ["Ga", 0.5, 0.8333, 0.4367], ["Ga", 0.5, 0.3333, 0.4367], ["Ga", 0.6667, 0.6667, 0.4367], ["Ga", 0.8333, 1.0, 0.4367], ["Ga", 0.6667, 0.1667, 0.4367], ["Ga", 0.8333, 0.5, 0.4367], ["Ga", 0.0, 0.8333, 0.4367], ["Ga", 1.0, 0.3333, 0.4367], ["N", 0.0, 0.5, 0.4229], ["N", 0.1667, 0.8333, 0.4229], ["N", 0.0, 0.0, 0.4229], ["N", 0.1667, 0.3333, 0.4229], ["N", 0.3333, 0.6667, 0.4229], ["N", 0.3333, 0.1667, 0.4229], ["N", 0.5, 0.5, 0.4229], ["N", 0.6667, 0.8333, 0.4229], ["N", 0.5, 0.0, 0.4229], ["N", 0.6667, 0.3333, 0.4229], ["N", 0.8333, 0.6667, 0.4229], ["N", 0.8333, 0.1667, 0.4229], ["Ga", 0.0, 0.5, 0.3807], ["Ga", 0.1667, 0.8333, 0.3807], ["Ga", 0.0, 0.0, 0.3807], ["Ga", 0.1667, 0.3333, 0.3807], ["Ga", 0.3333, 0.6667, 0.3807], ["Ga", 0.3333, 0.1667, 0.3807], ["Ga", 0.5, 0.5, 0.3807], ["Ga", 0.6667, 0.8333, 0.3807], ["Ga", 0.5, 0.0, 0.3807], ["Ga", 0.6667, 0.3333, 0.3807], ["Ga", 0.8333, 0.6667, 0.3807], ["Ga", 0.8333, 0.1667, 0.3807], ["N", 0.1667, 0.6667, 0.3669], ["N", 0.3333, 1.0, 0.3669], ["N", 0.1667, 0.1667, 0.3669], ["N", 0.3333, 0.5, 0.3669], ["N", 0.5, 0.8333, 0.3669], ["N", 0.5, 0.3333, 0.3669], ["N", 0.6667, 0.6667, 0.3669], ["N", 0.8333, 1.0, 0.3669], ["N", 0.6667, 0.1667, 0.3669], ["N", 0.8333, 0.5, 0.3669], ["N", 0.0, 0.8333, 0.3669], ["N", 1.0, 0.3333, 0.3669], ["H", 0.3333, 1.0, 0.345], ["H", 0.1667, 0.1667, 0.345], ["H", 0.3333, 0.5, 0.345], ["H", 0.5, 0.8333, 0.345], ["H", 0.6667, 0.6667, 0.345], ["H", 0.6667, 0.1667, 0.345], ["H", 0.8333, 0.5, 0.345], ["H", 0.0, 0.8333, 0.345], ["H", 1.0, 0.3333, 0.345], ["Ga", 0.0001, 0.4952, 0.0004], ["Ga", 0.16, 0.8238, 0.9986], ["Ga", 0.9987, 0.9971, 0.9999], ["Ga", 0.1603, 0.33, 0.001], ["Ga", 0.3357, 0.6708, 0.999], ["Ga", 0.3248, 0.1644, 0.0018], ["Ga", 0.5004, 0.4977, 0.0021], ["Ga", 0.6648, 0.8284, 0.9972], ["Ga", 0.4984, 0.9976, 0.0054], ["Ga", 0.6604, 0.3242, 0.9992], ["Ga", 0.833, 0.6656, 0.999], ["Ga", 0.8333, 0.166, 0.9991], ["N", 0.1671, 0.6651, 0.0145], ["N", 0.3277, 0.9943, 0.0125], ["N", 0.1598, 0.1624, 0.0158], ["N", 0.333, 0.5006, 0.0127], ["N", 0.5039, 0.8337, 0.0141], ["N", 0.4978, 0.3293, 0.0147], ["N", 0.6675, 0.6656, 0.0139], ["N", 0.8302, 0.9954, 0.0121], ["N", 0.664, 0.1639, 0.0148], ["N", 0.8286, 0.4952, 0.0117], ["N", 0.9987, 0.8302, 0.0135], ["N", 0.9952, 0.3295, 0.0152], ["Ga", 0.1668, 0.6666, 0.0558], ["Ga", 0.3311, 0.9987, 0.056], ["Ga", 0.165, 0.1661, 0.0566], ["Ga", 0.3328, 0.5001, 0.0554], ["Ga", 0.501, 0.8321, 0.0563], ["Ga", 0.5003, 0.333, 0.0563], ["Ga", 0.6676, 0.6674, 0.0557], ["Ga", 0.8329, 0.9994, 0.0548], ["Ga", 0.6679, 0.1678, 0.0566], ["Ga", 0.8328, 0.4996, 0.0549], ["Ga", 0.9999, 0.8331, 0.0555], ["Ga", 0.9993, 0.3328, 0.0562], ["N", 0.0, 0.5, 0.0698], ["N", 0.1667, 0.8333, 0.0698], ["N", 0.0, 0.0, 0.0698], ["N", 0.1667, 0.3333, 0.0698], ["N", 0.3333, 0.6667, 0.0698], ["N", 0.3333, 0.1667, 0.0698], ["N", 0.5, 0.5, 0.0698], ["N", 0.6667, 0.8333, 0.0698], ["N", 0.5, 0.0, 0.0698], ["N", 0.6667, 0.3333, 0.0698], ["N", 0.8333, 0.6667, 0.0698], ["N", 0.8333, 0.1667, 0.0698], ["Ga", 0.0, 0.5, 0.1119], ["Ga", 0.1667, 0.8333, 0.1119], ["Ga", 0.0, 0.0, 0.1119], ["Ga", 0.1667, 0.3333, 0.1119], ["Ga", 0.3333, 0.6667, 0.1119], ["Ga", 0.3333, 0.1667, 0.1119], ["Ga", 0.5, 0.5, 0.1119], ["Ga", 0.6667, 0.8333, 0.1119], ["Ga", 0.5, 0.0, 0.1119], ["Ga", 0.6667, 0.3333, 0.1119], ["Ga", 0.8333, 0.6667, 0.1119], ["Ga", 0.8333, 0.1667, 0.1119], ["N", 0.1667, 0.6667, 0.1257], ["N", 0.3333, 1.0, 0.1257], ["N", 0.1667, 0.1667, 0.1257], ["N", 0.3333, 0.5, 0.1257], ["N", 0.5, 0.8333, 0.1257], ["N", 0.5, 0.3333, 0.1257], ["N", 0.6667, 0.6667, 0.1257], ["N", 0.8333, 1.0, 0.1257], ["N", 0.6667, 0.1667, 0.1257], ["N", 0.8333, 0.5, 0.1257], ["N", 0.0, 0.8333, 0.1257], ["N", 1.0, 0.3333, 0.1257], ["Ga", 0.1667, 0.6667, 0.1679], ["Ga", 0.3333, 1.0, 0.1679], ["Ga", 0.1667, 0.1667, 0.1679], ["Ga", 0.3333, 0.5, 0.1679], ["Ga", 0.5, 0.8333, 0.1679], ["Ga", 0.5, 0.3333, 0.1679], ["Ga", 0.6667, 0.6667, 0.1679], ["Ga", 0.8333, 1.0, 0.1679], ["Ga", 0.6667, 0.1667, 0.1679], ["Ga", 0.8333, 0.5, 0.1679], ["Ga", 0.0, 0.8333, 0.1679], ["Ga", 1.0, 0.3333, 0.1679], ["N", 0.0, 0.5, 0.1817], ["N", 0.1667, 0.8333, 0.1817], ["N", 0.0, 0.0, 0.1817], ["N", 0.1667, 0.3333, 0.1817], ["N", 0.3333, 0.6667, 0.1817], ["N", 0.3333, 0.1667, 0.1817], ["N", 0.5, 0.5, 0.1817], ["N", 0.6667, 0.8333, 0.1817], ["N", 0.5, 0.0, 0.1817], ["N", 0.6667, 0.3333, 0.1817], ["N", 0.8333, 0.6667, 0.1817], ["N", 0.8333, 0.1667, 0.1817], ["Ga", 0.0, 0.5, 0.2239], ["Ga", 0.1667, 0.8333, 0.2239], ["Ga", 0.0, 0.0, 0.2239], ["Ga", 0.1667, 0.3333, 0.2239], ["Ga", 0.3333, 0.6667, 0.2239], ["Ga", 0.3333, 0.1667, 0.2239], ["Ga", 0.5, 0.5, 0.2239], ["Ga", 0.6667, 0.8333, 0.2239], ["Ga", 0.5, 0.0, 0.2239], ["Ga", 0.6667, 0.3333, 0.2239], ["Ga", 0.8333, 0.6667, 0.2239], ["Ga", 0.8333, 0.1667, 0.2239], ["N", 0.1667, 0.6667, 0.2377], ["N", 0.3333, 1.0, 0.2377], ["N", 0.1667, 0.1667, 0.2377], ["N", 0.3333, 0.5, 0.2377], ["N", 0.5, 0.8333, 0.2377], ["N", 0.5, 0.3333, 0.2377], ["N", 0.6667, 0.6667, 0.2377], ["N", 0.8333, 1.0, 0.2377], ["N", 0.6667, 0.1667, 0.2377], ["N", 0.8333, 0.5, 0.2377], ["N", 0.0, 0.8333, 0.2377], ["N", 1.0, 0.3333, 0.2377], ["H", 0.3333, 1.0, 0.2596], ["H", 0.1667, 0.1667, 0.2596], ["H", 0.3333, 0.5, 0.2596], ["H", 0.5, 0.8333, 0.2596], ["H", 0.6667, 0.6667, 0.2596], ["H", 0.6667, 0.1667, 0.2596], ["H", 0.8333, 0.5, 0.2596], ["H", 0.0, 0.8333, 0.2596], ["H", 1.0, 0.3333, 0.2596], ["O", 0.1355, 0.1944, 0.9106], ["O", 0.9634, 0.5, 0.6452], ["Hf", 0.3649, 0.0493, 0.7835], ["O", 0.6423, 0.7598, 0.8593], ["N", 0.9066, 0.0449, 0.8563], ["Hf", 0.6501, 0.2516, 0.7259], ["Ge", 0.4672, 0.655, 0.8703], ["O", 0.0028, 0.3232, 0.8004], ["O", 0.119, 0.3397, 0.6457], ["O", 0.6968, 0.0012, 0.7958], ["Hf", 0.714, 0.1892, 0.927], ["N", 0.8235, 0.924, 0.7395], ["O", 0.9843, 0.6898, 0.8991], ["O", 0.5402, 0.4898, 0.962], ["Hf", 0.9705, 0.34, 0.6684], ["Hf", 0.0079, 0.838, 0.9279], ["Ge", 0.6632, 0.0307, 0.7611], ["Ge", 0.3737, 0.8131, 0.7314], ["O", 0.7593, 0.2008, 0.8385], ["O", 0.6208, 0.3083, 0.643], ["N", 0.3997, 0.696, 0.6476], ["O", 0.1425, 0.2446, 0.8389], ["N", 0.5603, 0.8879, 0.7361], ["O", 0.1935, 0.9795, 0.9163], ["O", 0.0664, 0.1127, 0.7431], ["O", 0.3513, 0.4103, 0.8026], ["Ge", 0.9571, 0.9486, 0.7642], ["N", 0.8362, 0.4905, 0.862], ["Hf", 0.3784, 0.2834, 0.8316], ["O", 0.0137, 0.829, 0.7678], ["O", 0.5631, 0.3816, 0.8528], ["N", 0.8154, 0.1826, 0.7452], ["Hf", 0.45, 0.3429, 0.6697], ["O", 0.4496, 0.3079, 0.9113], ["Ge", 0.6527, 0.1758, 0.6562], ["O", 0.8835, 0.0597, 0.6874], ["O", 0.5574, 0.1135, 0.7608], ["O", 0.6587, 0.5847, 0.9094], ["O", 0.8127, 0.203, 0.6396], ["O", 0.3591, 0.9103, 0.8759], ["O", 0.4133, 0.5047, 0.6847], ["Ge", 0.2471, 0.2117, 0.7315], ["O", 0.862, 0.8666, 0.9067], ["Hf", 0.8674, 0.1316, 0.8176], ["Ge", 0.5403, 0.6663, 0.6634], ["Ge", 0.1543, 0.1727, 0.9469], ["N", 0.6651, 0.7439, 0.6933], ["O", 0.0136, 0.7027, 0.7124], ["N", 0.6265, 0.782, 0.9572], ["O", 0.1179, 0.5412, 0.6859], ["Hf", 0.047, 0.6846, 0.6719], ["O", 0.4595, 0.6901, 0.9067], ["O", 0.2301, 0.097, 0.8021], ["Hf", 0.9198, 0.4032, 0.769], ["Hf", 0.0352, 0.2243, 0.88], ["O", 0.8962, 0.7113, 0.6488], ["O", 0.0305, 0.3042, 0.7089], ["O", 0.3333, 0.84, 0.6952], ["Ge", 0.4962, 0.8042, 0.9366], ["O", 0.3511, 0.6846, 0.8475], ["O", 0.0774, 0.4145, 0.8642], ["O", 0.7895, 0.4203, 0.7399], ["O", 0.796, 0.4068, 0.9191], ["Ge", 0.8211, 0.8633, 0.8697], ["Hf", 0.6527, 0.4152, 0.8922], ["Ge", 0.9577, 0.6797, 0.86], ["Hf", 0.2126, 0.4595, 0.8284], ["O", 0.7016, 0.818, 0.6417], ["N", 0.2699, 0.114, 0.8587], ["N", 0.5171, 0.0081, 0.6449], ["O", 0.6036, 0.2701, 0.9603], ["O", 0.2135, 0.8111, 0.6448], ["N", 0.2429, 0.2373, 0.6932], ["O", 0.7992, 0.173, 0.962], ["Hf", 0.9686, 0.4692, 0.8938], ["O", 0.0673, 0.9284, 0.6838], ["O", 0.2681, 0.586, 0.7945], ["O", 0.8098, 0.4306, 0.7973], ["O", 0.9564, 0.0141, 0.7983], ["O", 0.8312, 0.6955, 0.9589], ["O", 0.2745, 0.3818, 0.7415], ["Ge", 0.0916, 0.7502, 0.7469], ["O", 0.3561, 0.1707, 0.7491], ["O", 0.0333, 0.5, 0.9624], ["O", 0.0258, 0.0005, 0.9597], ["N", 0.3418, 0.7261, 0.9602], ["Ge", 0.9118, 0.1187, 0.7234], ["N", 0.9374, 0.8217, 0.8486], ["Hf", 0.3607, 0.0775, 0.8912], ["O", 0.7445, 0.2336, 0.6889], ["Ge", 0.385, 0.8443, 0.6597], ["O", 0.1126, 0.6928, 0.8451], ["O", 0.3245, 0.6294, 0.7317], ["O", 0.1538, 0.5988, 0.911], ["Ge", 0.2952, 0.8116, 0.845], ["O", 0.3434, 0.9107, 0.814], ["Ge", 0.1665, 0.6501, 0.9464], ["Hf", 0.6991, 0.3324, 0.8297], ["O", 0.5768, 0.6521, 0.7572], ["O", 0.0607, 0.5914, 0.761], ["O", 0.5581, 0.9803, 0.9291], ["Ge", 0.6481, 0.7824, 0.7306], ["O", 0.0052, 0.032, 0.6421], ["N", 0.2762, 0.8713, 0.7516], ["O", 0.8918, 0.2502, 0.9021], ["O", 0.1158, 0.7779, 0.9591], ["Ge", 0.4751, 0.3123, 0.9479], ["Hf", 0.3796, 0.5391, 0.7699], ["Ge", 0.1607, 0.0941, 0.6664], ["O", 0.5463, 0.5249, 0.6422], ["Ge", 0.6687, 0.6576, 0.9426], ["O", 0.5373, 0.2977, 0.7002], ["Hf", 0.8607, 0.8758, 0.6723], ["Hf", 0.0876, 0.0277, 0.8343], ["N", 0.3162, 0.1723, 0.6446], ["Hf", 0.2357, 0.4647, 0.7037], ["O", 0.3753, 0.4791, 0.8581], ["O", 0.1268, 0.2984, 0.963], ["O", 0.503, 0.2242, 0.8093], ["O", 0.584, 0.1983, 0.8939], ["N", 0.3132, 0.1891, 0.9624]]}, "definitions": "The barrier for holes is the channel's valence edge less the insulator's, and that for electrons is the insulator's conduction edge less the channel's. By our own rule, the glass's valence edge passes over one filled level for every 20 anions, which in oxides usually puts it 0.2 to 0.7 eV under the highest, and with nitrogen can put it further. Its conduction edge passes over up to as many empty levels that are spread over fewer than ten atoms.", "run_times": ["r²SCAN and HSE06 on the channel's crystal (4 atoms): 11 s on 16 vCPUs (Intel Xeon).", "melt, quench and vibrations of the glass with PET-MAD, 6 runs (107 atoms): 1,203 to 3,453 s each on 4 vCPUs (AMD EPYC, Intel Xeon).", "r²SCAN relaxation of the glass in the DFT code, 6 runs (107 atoms): 319 to 1,498 s each on 16 vCPUs (Intel Xeon).", "levels of the glass in the DFT code, once with HSE06 and twice with dielectric-dependent PBE0, 6 runs (107 atoms): 570 to 1,308 s each on 16 vCPUs (Intel Xeon).", "melt and quench of the insulator on the channel with PET-MAD, 10 runs (289 atoms): 1,263 to 2,540 s each on 16 vCPUs (AMD EPYC).", "r²SCAN relaxation of the stack in the DFT code, 10 runs (379 atoms): 479 to 1,422 s each on 16 vCPUs (Intel Xeon)."]}